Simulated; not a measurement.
{"formula": "TlCrSnBr6", "space_group": "P312", "property": "refractive index and optical absorption", "method": {"name": "r²SCAN+U+rVV10 by independent particles, moved to HSE06's gap, without excitons, local fields, phonons or spin–orbit coupling", "program": "dft", "known_error": "We have no test on magnets, and in our tests on 54 other crystals with direct gaps over 1.2 eV, it missed the refractive index measured below the gap by 3% on average."}, "notes": ["In a magnet one shift for all transitions is crude, and those within an ion's own shell, which colour many such crystals, are missing. If p, d or f levels of Tl form a band edge, spin–orbit coupling mixes them, which can brighten a weak or forbidden transition, though not one that parity forbids.", "The onsets share the error of HSE06's gap. In our tests on 44 magnetic insulators of 3d metals, HSE06 missed the measured gap, mostly an edge of absorption, by 0.7 eV on average, and was usually too wide.", "The remaining notes are on the crystal's structure and ground state.", "In our tests on five chlorides and bromides, the gap in r²SCAN with a U was up to 1.5 eV too narrow.", "r²SCAN+U+rVV10 can choose the wrong magnetic order, or give one to a crystal that really has none."], "caution": "Some of these results are doubtful; see the notes after them.", "values": {"refractive_index_at_long_wavelengths": 2.17, "electronic_permittivity": 4.71, "refractive_index_at_589_nm": 2.33, "refractive_index_at_589_nm_by_polarisation": {"across c": 2.34, "along c": 2.32}, "birefringence_at_long_wavelengths": 0.065, "birefringence_at_589_nm": 0.056, "abbe_number": null, "onset_of_direct_absorption_at_1_per_μm_eV": 1.94, "onset_above_band_gap_eV": 0.08, "onset_of_direct_absorption_at_10_per_μm_eV": 2.87, "direct_absorption_at_589_nm_per_μm": 3.4, "efficiency_of_an_ideal_solar_cell_0.5_μm_thick_by_direct_absorption_percent": 15.3}, "structure": {"cell": {"a": 7.205, "c": 6.705}, "sites": [["Tl", "1a", 0, 0, 0], ["Cr", "1d", "1/3", "2/3", 0.5], ["Sn", "1f", "2/3", "1/3", 0.5], ["Br", "6l", 0.0453, 0.3888, 0.2767]], "relaxed_in": "r²SCAN+U+rVV10 (U = 1 eV on Cr)", "starting_structure": "a calculated one from the Alexandria database"}, "ground_state": {"method": "r²SCAN+U+rVV10", "program": "dft", "energy_above_hull_meV_per_atom": 74, "magnetic_order": "antiferromagnetic"}, "notes_on_the_results": {"notes": ["Every transition is moved up by 0.71 eV, which makes the least direct gap 1.92 eV, as in HSE06. The band gap in HSE06 is 1.86 eV, and without phonons nothing is absorbed between the two.", "The transition across r²SCAN+U+rVV10's least direct gap is weak: its Kane energy 2|p|²/m is 0.05 eV, as a mean over polarisations (0.06 across c and 0.02 along c). The first transition at that point whose mean Kane energy is 1 eV or more lies 2.16 eV higher.", "The polarisations' onsets lie close together: their spread, from where one reaches 1 per μm to where all do, is 0.03 eV.", "Up to 9 eV, the mean ε₂, smoothed by 0.1 eV, has 5 peaks, of which the lowest in energy and the most prominent are 0.66 at 2.1 eV, 3.5 at 3.9 eV, 6.7 at 5.3 eV and 5.3 at 6.7 eV.", "Light of 589 nm lies above the direct gap, so the index there is the real part of a complex one, which we haven't tested and which can change fast with the wavelength. The mean index rises by 0.0224 from 656 to 486 nm, for an Abbe number of 59.3, which doesn't count, since the crystal absorbs at or near those wavelengths.", "Sunlight (AM1.5G) offers 17.9 mA/cm² above the band gap of 1.86 eV, of which a film 500 nm thick on a mirror, with no reflection at its front, absorbs 10.7 by direct transitions. With only the radiative loss of a perfect absorber with that gap, a film's efficiency would be 15.3%.", "The order of its spins splits polarisations that the given structure makes alike, so the spread of the onsets is unsure, and the birefringence may owe something to that order."]}, "run_times": {"this_property": ["HSE06 single point with band energies (18 atoms, 18 k-points, bands at 6 k-points, spin-polarised): 1.8 min on 32 vCPUs (Intel Xeon).", "r²SCAN+U+rVV10 single point with independent-particle optics (18 atoms, 96 k-points, 197 bands, k·p interpolation between the k-points, spin-polarised): 4.5 min on 16 vCPUs (Intel Xeon).", "r²SCAN+U+rVV10 single point with independent-particle optics (18 atoms, 96 k-points, 1 k-point for the optics, 40 empty bands, spin-polarised): 3.0 min on 16 vCPUs (Intel Xeon).", "Together these used 3.0 vCPU-hours."]}}